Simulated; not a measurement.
{"formula": "GdC2", "space_group": "I4/mmm", "property": "relaxed structure and ground state", "method": {"name": "PBEsol", "program": "VASP 6.6.1", "in_general": "The crystal is relaxed with density functional theory in VASP, a plane-wave PAW code, using PBEsol, a GGA functional, with spin. DFT starts from a learned potential's guess (PET-MAD or PET-OMat) where that lies near the starting structure, and from the starting structure too where the guess goes far. A few collinear magnetic orders are tried wherever a moment survives, and the relaxation keeps the starting symmetry unless such an order lowers it. All this is at 0 K, for perfectly ordered crystals, without zero-point energy, spin–orbit coupling, a Hubbard U or long-range dispersion forces. VASP gives the energies, forces and stresses, and our own optimiser moves the atoms and the cell, with the stress corrected for the finite cutoff."}, "values": {"volume_Å3_per_atom": 13.96, "density_g_per_cm3": 7.19, "formation_energy_eV_per_atom": -0.189, "band_gap_eV": 0.0, "magnetic_order": "antiferromagnetic", "net_spin_moment_μB_per_formula_unit": 0.0, "largest_atomic_spin_moment_μB": 6.8}, "structure": {"cell": {"a": 3.672, "c": 6.212}, "sites": [["Gd", "2a", 0, 0, 0], ["C", "4e", 0, 0, 0.3954]], "relaxed_in": "PBEsol", "starting_structure": "a calculated one from the Materials Project", "before_relaxation": {"space_group": "I4/mmm", "cell": {"a": 3.723, "c": 6.265}, "sites": [["Gd", "2a", 0, 0, 0], ["C", "4e", 0, 0, 0.3968]]}}, "notes_on_the_results": {"notes": ["Relaxed GdC₂: space group I4/mmm, 3 atoms in the primitive cell, 13.96 Å³ per atom, 7.19 g/cm³", "Neighbours: Gd has 10 C (2 at 2.46 and 8 at 2.68 Å) and 4 Gd at 3.67 Å. C has 1 C at 1.30 Å and 5 Gd (1 at 2.46 and 4 at 2.68 Å).", "Formation energy: −0.189 eV per atom, from hcp Gd (space group P6_3/mmc, antiferromagnetic in PBEsol, unlike the real metal) and graphite (space group P6_3/mmc).", "Magnetism: antiferromagnetic, with no net moment. Spins are parallel out to 3.67 Å, and opposed in all of the Gd–Gd pairs at 4.05 Å and in none at 5.19 Å. The spins form alternating (001) layers, 3.1 Å apart. The moments within atomic spheres, whose radii are about 0.4 of each atom's shortest bond and so grow with it, are Gd ±6.80 μB.", "This is the lowest state found from seven collinear starts. On the structure relaxed from parallel spins, rougher runs with fewer k-points give the states these energies in meV per Gd, by the share of Gd–Gd pairs that are opposed: this order (none at 3.67 Å, all at 4.05 Å and none at 6.21 Å), −16.2; half at 3.67 Å, half at 4.05 Å and all at 6.21 Å, −8.5; half at 3.67 Å, half at 4.05 Å and none at 6.21 Å, −5.7; none at 3.67 Å, half at 4.05 Å and all at 6.21 Å, −1.1; all at 3.67 Å, half at 4.05 Å and none at 6.21 Å, −0.8; parallel, 0. With the full k-points, and relaxed only where that promised a gain, this state lies 15.6 meV per Gd below parallel spins. Relaxing this order promised next to no gain, so its structure is the one to which the parallel start relaxed. The list leaves out further states, from +2.8 up.", "Band gap (PBEsol): none, so it is a metal. The density of states at the Fermi level, averaged over about 0.1 eV, is 0.32 per eV per atom."]}, "run_times": {"this_calculation": ["VASP, PBEsol single point, 9 runs (spin-polarised): from 15 s (3 atoms, 5×5×5 k-mesh, light settings) to 2.1 min (12 atoms, 144 k-points, light settings) on 16 vCPUs (AMD EPYC), summing to 11 min.", "The learned potential PET-OMat, finite-difference Hessian to precondition DFT's relaxation, 2 runs (3 atoms): 8 to 9 s each on 4 vCPUs (Intel Xeon).", "VASP, PBEsol relaxation, 2 runs (3 atoms, spin-polarised, 3 steps): 39 s (432 k-points) and 2.6 min (2,400 k-points) on 16 vCPUs.", "VASP, PBEsol single point with band energies (6 atoms, 1,200 k-points, bands at 138 k-points, spin-polarised): 1.9 min on 16 vCPUs (Intel Xeon).", "Together these used 4.2 vCPU-hours."]}}